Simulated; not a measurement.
{"formula": "Cu6In", "space_group": "R-3", "property": "relaxed structure and formation energy", "method": {"name": "r²SCAN", "program": "dft", "known_error": "On alloys and other crystals with few anions or none in our tests, it missed measured formation enthalpies by 0.05 eV per atom and volumes by 1.5% on average. Its competing phases and elements may have used any of our builds. Put on one zero, their energies agreed within 0.13 meV per atom in nine of ten, but about one magnetic run in fifty ended in another state."}, "notes": ["The hull is built from a list of measured and predicted phases of these elements, in the same method. Most of those were relaxed by a learned potential and then loosely by DFT, which in a few left the potential's cell as it was.", "In our tests the cohesive energies of 22 transition metals missed by 0.4 eV per atom on average, and a compound carries its elements' errors in proportion.", "The states at the Fermi level are averaged over about 0.1 eV.", "The formation energy is relative to fcc Cu and tetragonal In.", "Our list of phases has no other structure of this formula, so none was compared."], "structure": {"cell": {"a": 10.916, "c": 2.637}, "sites": [["Cu", "18f", 0.0562, 0.2512, 0.5959], ["In", "3a", 0, 0, 0]], "relaxed_in": "r²SCAN", "before_relaxation": {"source": "a guess, made by putting other elements into a known structure and scaling its cell", "space_group": "R-3", "cell": {"a": 11.047, "c": 2.618}, "sites": [["Cu", "18f", 0.0501, 0.2417, 0.6522], ["In", "3a", 0, 0, 0]]}}, "values": {"formation_energy_eV_per_atom": 0.089, "energy_above_hull_meV_per_atom": 107, "cohesive_energy_eV_per_atom": 3.59, "band_gap_eV": 0.0, "states_at_fermi_level_per_eV_per_atom": 0.31, "unenhanced_sommerfeld_coefficient_mJ_per_K2_per_mol_of_atoms": 0.74, "density_g_per_cm3": 9.08, "volume_Å3_per_atom": 12.96, "magnetic_order": "none", "dimensions_of_bonding": 3, "is_polar": false, "nearest_neighbours_Å": {"Cu–Cu": 2.44, "In–In": 2.64}, "neighbours": {"Cu": "10 Cu at 2.44 to 2.88 Å and 2 In at 2.71 and 2.95 Å", "In": "2 In at 2.64 Å and 12 Cu (6 at 2.71 and 6 at 2.95 Å)"}, "lowest_mixture_of_other_formulas": [{"formula": "Cu", "share_of_atoms": 0.524}, {"formula": "Cu7In3", "space_group": "P-1", "share_of_atoms": 0.476, "formation_energy_eV_per_atom": -0.038, "structure_is_from": "the Materials Project"}], "energy_above_that_mixture_meV_per_atom": 107}, "notes_on_the_results": {"notes": ["DFT reaches this structure both by itself and after a learned potential has taken the relaxation's first steps. No distortion of lower symmetry was looked for, except any that an order of spins or orbitals brings, so the crystal may be unstable against one.", "No lower state came from starting with parallel spins."]}, "run_times": {"relaxation_and_ground_state": ["The learned potential PET-MAD, first guess at the structure, which DFT may not use (7 atoms): 11 s on 4 vCPUs (AMD EPYC).", "r²SCAN single point, 6 runs (7 atoms): from 8 s (135 k-points, spin-polarised) to 18 s (1,280 k-points) on 4 vCPUs (AMD EPYC), summing to 75 s.", "r²SCAN relaxation (7 atoms, 500 k-points, 7 steps): 10 s on 16 vCPUs (AMD EPYC).", "r²SCAN relaxation (7 atoms, 160 k-points, 4 steps): 7 s on 4 vCPUs (AMD EPYC).", "r²SCAN single point with band energies (7 atoms, 540 k-points, bands at 382 k-points): 11 s on 16 vCPUs (AMD EPYC).", "Together these used 12 vCPU-minutes."]}}